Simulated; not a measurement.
{"material": "amorphous Lu₀.₇Y₀.₃O₁.₅ on GaN", "family": "amorphous insulators on GaN and silicon carbide", "design": {"channel": "GaN", "host": "Lu", "guest": "Y", "share": 0.3, "nitrogen": 0}, "what": "one periodic stack of amorphous Lu₀.₇Y₀.₃O₁.₅ and GaN(0001), with two interfaces", "formula": "Ga120Lu28Y12H18N120O69", "method": "Quenched from the melt with the learned potential PET-MAD, and partly relaxed in r²SCAN with the channel's inner planes held. The barriers use this stack's line-up, HSE06 edges for the channel, and dielectric-dependent PBE0 edges for the vibrating glass. The channel is two mirrored halves, whose backs are capped with hydrogen and face each other across a gap.", "check_against_measurements": {"summary": "Barriers for holes were compared with 18 photoemission values from three groups, mostly of simple oxides on GaN. A change of insulator within one group's values was 0.63 eV off, against 1.03 eV for predicting no change, but among the metal oxides alone it was hardly better than predicting no change. Barriers for electrons failed the same check (1.6 eV off, no better than no change), and oxynitrides, the interface's own dipole and the other properties are unchecked.", "properties": {"barrier for holes": {"bar": "missed, with an error in a change of 0.63 eV, where 0.5 was allowed and predicting no change gives 1.03", "least_change_taken_as_resolved": "0.65 eV"}}, "failed": {"barrier for electrons": "an error in a change of 1.63 eV, against a bar of 0.50 and 1.60 for predicting no change"}}, "known_limit": "Against 12 measured cases on GaN and SiC, ten of this method's conduction edges were within about 0.8 eV, as often high as low. MgO's was about 3 eV too low, and that of an oxide of Al and Ti 1.5 eV too high. So a change in the barrier for electrons between insulators was no better than predicting none.", "caveats": ["By our own rule, a cell is partly crystallised if its cations' strongest Bragg peak is over half a perfect crystal's. Glassy ones have 0.15 to 0.4 of it, and some lie between.", "The hybrid's gaps of these glasses can miss those of real films by about 2 eV either way. Silica's is 9.9 eV against a measured 8.9 (Afanas'ev and Stesmans, 2000), and MgO's barriers on GaN are 2.3 eV for holes and 0.1 for electrons, against a measured 1.2 and 2.8 (Supardan and colleagues, 2019)."], "quench_ps": 13.8, "partly_crystallised": false, "strongest_bragg_peak_of_the_cations": 0.278, "barriers_ev": {"electrons": 1.734, "holes": 0.865}, "r2scan_gap_at_one_k_point_ev": 2.287, "largest_force_left_ev_angstrom": 0.864, "structure_from_learned_potential": {"lattice_angstrom": [[9.567, 5.524, 0.0], [-9.567, 5.524, 0.0], [0.0, 0.0, 45.402]], "sites_fractional": [["Ga", 0.0008, 0.5038, 0.6177], ["Ga", 0.1669, 0.8346, 0.6156], ["Ga", 0.9982, 0.9996, 0.6094], ["Ga", 0.1669, 0.338, 0.6195], ["Ga", 0.3349, 0.6705, 0.6178], ["Ga", 0.3319, 0.1656, 0.6195], ["Ga", 0.4992, 0.5016, 0.6184], ["Ga", 0.6709, 0.8354, 0.6163], ["Ga", 0.5021, 0.0052, 0.6172], ["Ga", 0.6669, 0.3362, 0.6194], ["Ga", 0.8281, 0.6677, 0.6168], ["Ga", 0.8359, 0.1741, 0.62], ["N", 0.1683, 0.6684, 0.6031], ["N", 0.3344, 0.0037, 0.6036], ["N", 0.167, 0.1693, 0.6049], ["N", 0.3319, 0.5009, 0.6042], ["N", 0.5032, 0.8381, 0.6038], ["N", 0.4971, 0.3322, 0.6047], ["N", 0.663, 0.666, 0.6027], ["N", 0.8355, 0.0078, 0.6032], ["N", 0.6693, 0.1709, 0.6043], ["N", 0.832, 0.5016, 0.604], ["N", 0.9978, 0.8332, 0.6021], ["N", 0.002, 0.3368, 0.6042], ["Ga", 0.167, 0.6661, 0.5604], ["Ga", 0.3341, 0.0011, 0.5606], ["Ga", 0.1694, 0.1695, 0.5603], ["Ga", 0.3334, 0.5003, 0.5611], ["Ga", 0.4998, 0.8338, 0.5607], ["Ga", 0.5002, 0.3333, 0.5614], ["Ga", 0.6658, 0.666, 0.5602], ["Ga", 0.8315, 0.0015, 0.5597], ["Ga", 0.6673, 0.1677, 0.5612], ["Ga", 0.8329, 0.4994, 0.561], ["Ga", 0.9995, 0.8315, 0.5591], ["Ga", 0.0002, 0.3336, 0.5612], ["N", 0.0, 0.5, 0.5467], ["N", 0.1667, 0.8333, 0.5467], ["N", 0.0, 0.0, 0.5467], ["N", 0.1667, 0.3333, 0.5467], ["N", 0.3333, 0.6667, 0.5467], ["N", 0.3333, 0.1667, 0.5467], ["N", 0.5, 0.5, 0.5467], ["N", 0.6667, 0.8333, 0.5467], ["N", 0.5, 0.0, 0.5467], ["N", 0.6667, 0.3333, 0.5467], ["N", 0.8333, 0.6667, 0.5467], ["N", 0.8333, 0.1667, 0.5467], ["Ga", 0.0, 0.5, 0.5036], ["Ga", 0.1667, 0.8333, 0.5036], ["Ga", 0.0, 0.0, 0.5036], ["Ga", 0.1667, 0.3333, 0.5036], ["Ga", 0.3333, 0.6667, 0.5036], ["Ga", 0.3333, 0.1667, 0.5036], ["Ga", 0.5, 0.5, 0.5036], ["Ga", 0.6667, 0.8333, 0.5036], ["Ga", 0.5, 0.0, 0.5036], ["Ga", 0.6667, 0.3333, 0.5036], ["Ga", 0.8333, 0.6667, 0.5036], ["Ga", 0.8333, 0.1667, 0.5036], ["N", 0.1667, 0.6667, 0.4895], ["N", 0.3333, 1.0, 0.4895], ["N", 0.1667, 0.1667, 0.4895], ["N", 0.3333, 0.5, 0.4895], ["N", 0.5, 0.8333, 0.4895], ["N", 0.5, 0.3333, 0.4895], ["N", 0.6667, 0.6667, 0.4895], ["N", 0.8333, 1.0, 0.4895], ["N", 0.6667, 0.1667, 0.4895], ["N", 0.8333, 0.5, 0.4895], ["N", 0.0, 0.8333, 0.4895], ["N", 1.0, 0.3333, 0.4895], ["Ga", 0.1667, 0.6667, 0.4464], ["Ga", 0.3333, 1.0, 0.4464], ["Ga", 0.1667, 0.1667, 0.4464], ["Ga", 0.3333, 0.5, 0.4464], ["Ga", 0.5, 0.8333, 0.4464], ["Ga", 0.5, 0.3333, 0.4464], ["Ga", 0.6667, 0.6667, 0.4464], ["Ga", 0.8333, 1.0, 0.4464], ["Ga", 0.6667, 0.1667, 0.4464], ["Ga", 0.8333, 0.5, 0.4464], ["Ga", 0.0, 0.8333, 0.4464], ["Ga", 1.0, 0.3333, 0.4464], ["N", 0.0, 0.5, 0.4323], ["N", 0.1667, 0.8333, 0.4323], ["N", 0.0, 0.0, 0.4323], ["N", 0.1667, 0.3333, 0.4323], ["N", 0.3333, 0.6667, 0.4323], ["N", 0.3333, 0.1667, 0.4323], ["N", 0.5, 0.5, 0.4323], ["N", 0.6667, 0.8333, 0.4323], ["N", 0.5, 0.0, 0.4323], ["N", 0.6667, 0.3333, 0.4323], ["N", 0.8333, 0.6667, 0.4323], ["N", 0.8333, 0.1667, 0.4323], ["Ga", 0.0, 0.5, 0.3892], ["Ga", 0.1667, 0.8333, 0.3892], ["Ga", 0.0, 0.0, 0.3892], ["Ga", 0.1667, 0.3333, 0.3892], ["Ga", 0.3333, 0.6667, 0.3892], ["Ga", 0.3333, 0.1667, 0.3892], ["Ga", 0.5, 0.5, 0.3892], ["Ga", 0.6667, 0.8333, 0.3892], ["Ga", 0.5, 0.0, 0.3892], ["Ga", 0.6667, 0.3333, 0.3892], ["Ga", 0.8333, 0.6667, 0.3892], ["Ga", 0.8333, 0.1667, 0.3892], ["N", 0.1667, 0.6667, 0.3751], ["N", 0.3333, 1.0, 0.3751], ["N", 0.1667, 0.1667, 0.3751], ["N", 0.3333, 0.5, 0.3751], ["N", 0.5, 0.8333, 0.3751], ["N", 0.5, 0.3333, 0.3751], ["N", 0.6667, 0.6667, 0.3751], ["N", 0.8333, 1.0, 0.3751], ["N", 0.6667, 0.1667, 0.3751], ["N", 0.8333, 0.5, 0.3751], ["N", 0.0, 0.8333, 0.3751], ["N", 1.0, 0.3333, 0.3751], ["H", 0.3333, 1.0, 0.3526], ["H", 0.1667, 0.1667, 0.3526], ["H", 0.3333, 0.5, 0.3526], ["H", 0.5, 0.8333, 0.3526], ["H", 0.6667, 0.6667, 0.3526], ["H", 0.6667, 0.1667, 0.3526], ["H", 0.8333, 0.5, 0.3526], ["H", 0.0, 0.8333, 0.3526], ["H", 1.0, 0.3333, 0.3526], ["Ga", 0.0003, 0.4993, 0.9996], ["Ga", 0.1713, 0.8319, 0.9984], ["Ga", 0.9991, 0.9954, 0.0003], ["Ga", 0.1669, 0.3291, 0.0041], ["Ga", 0.333, 0.6621, 0.0001], ["Ga", 0.3304, 0.164, 0.9992], ["Ga", 0.501, 0.4984, 0.0082], ["Ga", 0.6701, 0.8365, 0.998], ["Ga", 0.5049, 0.9999, 0.9997], ["Ga", 0.6675, 0.3306, 0.9994], ["Ga", 0.8368, 0.663, 0.9981], ["Ga", 0.8418, 0.171, 0.9998], ["N", 0.1682, 0.6654, 0.0142], ["N", 0.3367, 1.0, 0.0132], ["N", 0.1657, 0.1603, 0.0153], ["N", 0.3354, 0.4994, 0.016], ["N", 0.5014, 0.8305, 0.0133], ["N", 0.4986, 0.3296, 0.0145], ["N", 0.6705, 0.6674, 0.0126], ["N", 0.8346, 0.9992, 0.0143], ["N", 0.6697, 0.1664, 0.0139], ["N", 0.8323, 0.4976, 0.0136], ["N", 0.0016, 0.8282, 0.0133], ["N", 0.0035, 0.3371, 0.0155], ["Ga", 0.1664, 0.6666, 0.0569], ["Ga", 0.3336, 0.9993, 0.0565], ["Ga", 0.1665, 0.1648, 0.0578], ["Ga", 0.3324, 0.5008, 0.0589], ["Ga", 0.5004, 0.8333, 0.0566], ["Ga", 0.4998, 0.3306, 0.058], ["Ga", 0.6699, 0.6694, 0.0574], ["Ga", 0.8338, 0.0004, 0.0569], ["Ga", 0.6672, 0.1663, 0.0568], ["Ga", 0.8335, 0.4999, 0.0568], ["Ga", 0.0008, 0.8325, 0.0566], ["Ga", 0.9993, 0.334, 0.0578], ["N", 0.0, 0.5, 0.0713], ["N", 0.1667, 0.8333, 0.0713], ["N", 0.0, 0.0, 0.0713], ["N", 0.1667, 0.3333, 0.0713], ["N", 0.3333, 0.6667, 0.0713], ["N", 0.3333, 0.1667, 0.0713], ["N", 0.5, 0.5, 0.0713], ["N", 0.6667, 0.8333, 0.0713], ["N", 0.5, 0.0, 0.0713], ["N", 0.6667, 0.3333, 0.0713], ["N", 0.8333, 0.6667, 0.0713], ["N", 0.8333, 0.1667, 0.0713], ["Ga", 0.0, 0.5, 0.1144], ["Ga", 0.1667, 0.8333, 0.1144], ["Ga", 0.0, 0.0, 0.1144], ["Ga", 0.1667, 0.3333, 0.1144], ["Ga", 0.3333, 0.6667, 0.1144], ["Ga", 0.3333, 0.1667, 0.1144], ["Ga", 0.5, 0.5, 0.1144], ["Ga", 0.6667, 0.8333, 0.1144], ["Ga", 0.5, 0.0, 0.1144], ["Ga", 0.6667, 0.3333, 0.1144], ["Ga", 0.8333, 0.6667, 0.1144], ["Ga", 0.8333, 0.1667, 0.1144], ["N", 0.1667, 0.6667, 0.1285], ["N", 0.3333, 1.0, 0.1285], ["N", 0.1667, 0.1667, 0.1285], ["N", 0.3333, 0.5, 0.1285], ["N", 0.5, 0.8333, 0.1285], ["N", 0.5, 0.3333, 0.1285], ["N", 0.6667, 0.6667, 0.1285], ["N", 0.8333, 1.0, 0.1285], ["N", 0.6667, 0.1667, 0.1285], ["N", 0.8333, 0.5, 0.1285], ["N", 0.0, 0.8333, 0.1285], ["N", 1.0, 0.3333, 0.1285], ["Ga", 0.1667, 0.6667, 0.1716], ["Ga", 0.3333, 1.0, 0.1716], ["Ga", 0.1667, 0.1667, 0.1716], ["Ga", 0.3333, 0.5, 0.1716], ["Ga", 0.5, 0.8333, 0.1716], ["Ga", 0.5, 0.3333, 0.1716], ["Ga", 0.6667, 0.6667, 0.1716], ["Ga", 0.8333, 1.0, 0.1716], ["Ga", 0.6667, 0.1667, 0.1716], ["Ga", 0.8333, 0.5, 0.1716], ["Ga", 0.0, 0.8333, 0.1716], ["Ga", 1.0, 0.3333, 0.1716], ["N", 0.0, 0.5, 0.1857], ["N", 0.1667, 0.8333, 0.1857], ["N", 0.0, 0.0, 0.1857], ["N", 0.1667, 0.3333, 0.1857], ["N", 0.3333, 0.6667, 0.1857], ["N", 0.3333, 0.1667, 0.1857], ["N", 0.5, 0.5, 0.1857], ["N", 0.6667, 0.8333, 0.1857], ["N", 0.5, 0.0, 0.1857], ["N", 0.6667, 0.3333, 0.1857], ["N", 0.8333, 0.6667, 0.1857], ["N", 0.8333, 0.1667, 0.1857], ["Ga", 0.0, 0.5, 0.2288], ["Ga", 0.1667, 0.8333, 0.2288], ["Ga", 0.0, 0.0, 0.2288], ["Ga", 0.1667, 0.3333, 0.2288], ["Ga", 0.3333, 0.6667, 0.2288], ["Ga", 0.3333, 0.1667, 0.2288], ["Ga", 0.5, 0.5, 0.2288], ["Ga", 0.6667, 0.8333, 0.2288], ["Ga", 0.5, 0.0, 0.2288], ["Ga", 0.6667, 0.3333, 0.2288], ["Ga", 0.8333, 0.6667, 0.2288], ["Ga", 0.8333, 0.1667, 0.2288], ["N", 0.1667, 0.6667, 0.2429], ["N", 0.3333, 1.0, 0.2429], ["N", 0.1667, 0.1667, 0.2429], ["N", 0.3333, 0.5, 0.2429], ["N", 0.5, 0.8333, 0.2429], ["N", 0.5, 0.3333, 0.2429], ["N", 0.6667, 0.6667, 0.2429], ["N", 0.8333, 1.0, 0.2429], ["N", 0.6667, 0.1667, 0.2429], ["N", 0.8333, 0.5, 0.2429], ["N", 0.0, 0.8333, 0.2429], ["N", 1.0, 0.3333, 0.2429], ["H", 0.3333, 1.0, 0.2654], ["H", 0.1667, 0.1667, 0.2654], ["H", 0.3333, 0.5, 0.2654], ["H", 0.5, 0.8333, 0.2654], ["H", 0.6667, 0.6667, 0.2654], ["H", 0.6667, 0.1667, 0.2654], ["H", 0.8333, 0.5, 0.2654], ["H", 0.0, 0.8333, 0.2654], ["H", 1.0, 0.3333, 0.2654], ["Y", 0.4271, 0.119, 0.7595], ["O", 0.8393, 0.4941, 0.8957], ["O", 0.8415, 0.647, 0.7161], ["Lu", 0.484, 0.3265, 0.684], ["O", 0.2364, 0.8793, 0.7685], ["O", 0.3303, 0.3457, 0.7109], ["O", 0.0771, 0.9373, 0.822], ["O", 0.1866, 0.8203, 0.958], ["O", 0.6503, 0.3298, 0.6599], ["O", 0.4011, 0.1989, 0.8049], ["Y", 0.1774, 0.9352, 0.8652], ["Lu", 0.1428, 0.1616, 0.6896], ["O", 0.164, 0.3343, 0.6607], ["O", 0.4033, 0.8499, 0.7158], ["Lu", 0.891, 0.0147, 0.8603], ["O", 0.1812, 0.6447, 0.9094], ["Lu", 0.0926, 0.7488, 0.8016], ["Lu", 0.5406, 0.8555, 0.679], ["O", 0.312, 0.1558, 0.6614], ["O", 0.3721, 0.6525, 0.7589], ["O", 0.155, 0.8375, 0.6551], ["O", 0.5904, 0.6257, 0.7865], ["Lu", 0.4758, 0.2803, 0.858], ["O", 0.1823, 0.3282, 0.9646], ["Y", 0.3138, 0.9543, 0.6873], ["Lu", 0.3634, 0.5382, 0.6873], ["O", 0.6001, 0.0631, 0.7659], ["O", 0.7285, 0.0523, 0.8544], ["O", 0.0359, 0.2595, 0.7747], ["Lu", 0.7236, 0.0433, 0.934], ["O", 0.7711, 0.7991, 0.848], ["O", 0.0273, 0.6865, 0.8473], ["Lu", 0.8244, 0.5004, 0.7482], ["O", 0.8705, 0.0115, 0.9062], ["O", 0.0385, 0.1862, 0.8344], ["Lu", 0.217, 0.3717, 0.7474], ["O", 0.689, 0.8513, 0.9578], ["O", 0.2537, 0.1728, 0.8625], ["Lu", 0.8347, 0.6462, 0.8653], ["O", 0.038, 0.4115, 0.8576], ["Lu", 0.1503, 0.167, 0.9376], ["O", 0.8051, 0.927, 0.7572], ["Y", 0.7731, 0.8038, 0.7969], ["O", 0.6901, 0.6504, 0.903], ["Y", 0.1969, 0.6399, 0.8599], ["Y", 0.0224, 0.3983, 0.8058], ["Lu", 0.1912, 0.3364, 0.8635], ["O", 0.6603, 0.1566, 0.9052], ["O", 0.8072, 0.2854, 0.8161], ["Y", 0.8034, 0.293, 0.8667], ["O", 0.3218, 0.1647, 0.9585], ["O", 0.5017, 0.0095, 0.6586], ["Lu", 0.3584, 0.8122, 0.9343], ["O", 0.5139, 0.8258, 0.9002], ["O", 0.6293, 0.4823, 0.8414], ["Lu", 0.5351, 0.4222, 0.7961], ["O", 0.3226, 0.8695, 0.8493], ["O", 0.4681, 0.1536, 0.7109], ["O", 0.5598, 0.7069, 0.7078], ["O", 0.8416, 0.3362, 0.7196], ["O", 0.5729, 0.1687, 0.8483], ["Lu", 0.4064, 0.634, 0.8028], ["Lu", 0.5097, 0.9886, 0.8752], ["Lu", 0.8423, 0.8346, 0.9315], ["O", 0.2048, 0.6189, 0.8121], ["Y", 0.5682, 0.6981, 0.8737], ["O", 0.362, 0.5566, 0.8552], ["O", 0.1318, 0.7935, 0.7138], ["O", 0.0192, 0.5525, 0.7697], ["O", 0.491, 0.4923, 0.6588], ["O", 0.9929, 0.8167, 0.8979], ["Lu", 0.1459, 0.4631, 0.9379], ["O", 0.5821, 0.8538, 0.8045], ["Lu", 0.2196, 0.6963, 0.7416], ["O", 0.0033, 0.9858, 0.9598], ["Lu", 0.6866, 0.4757, 0.926], ["O", 0.9086, 0.7239, 0.778], ["O", 0.3187, 0.3988, 0.7931], ["Lu", 0.637, 0.077, 0.8122], ["O", 0.0012, 0.5073, 0.9589], ["Y", 0.6754, 0.1836, 0.6893], ["O", 0.3239, 0.636, 0.9599], ["O", 0.3512, 0.9829, 0.9039], ["Lu", 0.9879, 0.6766, 0.6795], ["Lu", 0.5645, 0.8502, 0.7474], ["O", 0.844, 0.2003, 0.6599], ["O", 0.7036, 0.8552, 0.6556], ["Lu", 0.0229, 0.6753, 0.9307], ["Y", 0.1788, 0.1512, 0.8024], ["O", 0.6385, 0.3288, 0.96], ["O", 0.8306, 0.6877, 0.6564], ["O", 0.0053, 0.5182, 0.6581], ["O", 0.9918, 0.9471, 0.6984], ["Y", 0.854, 0.141, 0.7446], ["O", 0.5167, 0.9986, 0.9584], ["O", 0.1449, 0.3131, 0.9072], ["O", 0.0361, 0.2276, 0.7165], ["O", 0.1869, 0.512, 0.715], ["Lu", 0.0104, 0.3692, 0.6866], ["Lu", 0.775, 0.779, 0.6912], ["O", 0.358, 0.6844, 0.6579], ["O", 0.5095, 0.3212, 0.9034], ["O", 0.1947, 0.1092, 0.7539], ["O", 0.837, 0.6561, 0.9564], ["Y", 0.036, 0.8856, 0.7424], ["Lu", 0.4812, 0.1557, 0.9333], ["O", 0.8679, 0.1904, 0.9606], ["O", 0.6122, 0.3617, 0.7609], ["O", 0.6898, 0.0091, 0.7108]]}, "structure_after_r2scan": {"lattice_angstrom": [[9.567, 5.524, 0.0], [-9.567, 5.524, 0.0], [0.0, 0.0, 45.402]], "sites_fractional": [["Ga", 0.0039, 0.505, 0.6182], ["Ga", 0.1704, 0.8361, 0.6158], ["Ga", 1.0, 0.0001, 0.6098], ["Ga", 0.1689, 0.3395, 0.6193], ["Ga", 0.3379, 0.6705, 0.6182], ["Ga", 0.3349, 0.1663, 0.6195], ["Ga", 0.5019, 0.5021, 0.6188], ["Ga", 0.6742, 0.8364, 0.6165], ["Ga", 0.5052, 0.006, 0.6173], ["Ga", 0.6693, 0.3369, 0.6193], ["Ga", 0.8315, 0.6687, 0.6165], ["Ga", 0.8392, 0.1765, 0.6201], ["N", 0.1714, 0.6694, 0.6033], ["N", 0.3377, 0.0047, 0.6035], ["N", 0.1692, 0.1699, 0.605], ["N", 0.3351, 0.5016, 0.6041], ["N", 0.5058, 0.8385, 0.6038], ["N", 0.4997, 0.3332, 0.6046], ["N", 0.6656, 0.6667, 0.6027], ["N", 0.8376, 0.0091, 0.6031], ["N", 0.6719, 0.1719, 0.6041], ["N", 0.8353, 0.5025, 0.6041], ["N", 0.0013, 0.8346, 0.602], ["N", 0.0046, 0.3388, 0.604], ["Ga", 0.1673, 0.6661, 0.5608], ["Ga", 0.3346, 0.0013, 0.5607], ["Ga", 0.1695, 0.1697, 0.5605], ["Ga", 0.3339, 0.5005, 0.5613], ["Ga", 0.5001, 0.8338, 0.561], ["Ga", 0.5005, 0.3336, 0.5616], ["Ga", 0.6657, 0.6658, 0.5604], ["Ga", 0.832, 0.0018, 0.56], ["Ga", 0.6677, 0.1678, 0.5613], ["Ga", 0.8333, 0.4994, 0.5612], ["Ga", 0.9999, 0.8317, 0.5593], ["Ga", 0.0005, 0.3341, 0.5613], ["N", 0.0, 0.5, 0.5467], ["N", 0.1667, 0.8333, 0.5467], ["N", 0.0, 0.0, 0.5467], ["N", 0.1667, 0.3333, 0.5467], ["N", 0.3333, 0.6667, 0.5467], ["N", 0.3333, 0.1667, 0.5467], ["N", 0.5, 0.5, 0.5467], ["N", 0.6667, 0.8333, 0.5467], ["N", 0.5, 0.0, 0.5467], ["N", 0.6667, 0.3333, 0.5467], ["N", 0.8333, 0.6667, 0.5467], ["N", 0.8333, 0.1667, 0.5467], ["Ga", 0.0, 0.5, 0.5036], ["Ga", 0.1667, 0.8333, 0.5036], ["Ga", 0.0, 0.0, 0.5036], ["Ga", 0.1667, 0.3333, 0.5036], ["Ga", 0.3333, 0.6667, 0.5036], ["Ga", 0.3333, 0.1667, 0.5036], ["Ga", 0.5, 0.5, 0.5036], ["Ga", 0.6667, 0.8333, 0.5036], ["Ga", 0.5, 0.0, 0.5036], ["Ga", 0.6667, 0.3333, 0.5036], ["Ga", 0.8333, 0.6667, 0.5036], ["Ga", 0.8333, 0.1667, 0.5036], ["N", 0.1667, 0.6667, 0.4895], ["N", 0.3333, 1.0, 0.4895], ["N", 0.1667, 0.1667, 0.4895], ["N", 0.3333, 0.5, 0.4895], ["N", 0.5, 0.8333, 0.4895], ["N", 0.5, 0.3333, 0.4895], ["N", 0.6667, 0.6667, 0.4895], ["N", 0.8333, 1.0, 0.4895], ["N", 0.6667, 0.1667, 0.4895], ["N", 0.8333, 0.5, 0.4895], ["N", 0.0, 0.8333, 0.4895], ["N", 1.0, 0.3333, 0.4895], ["Ga", 0.1667, 0.6667, 0.4464], ["Ga", 0.3333, 1.0, 0.4464], ["Ga", 0.1667, 0.1667, 0.4464], ["Ga", 0.3333, 0.5, 0.4464], ["Ga", 0.5, 0.8333, 0.4464], ["Ga", 0.5, 0.3333, 0.4464], ["Ga", 0.6667, 0.6667, 0.4464], ["Ga", 0.8333, 1.0, 0.4464], ["Ga", 0.6667, 0.1667, 0.4464], ["Ga", 0.8333, 0.5, 0.4464], ["Ga", 0.0, 0.8333, 0.4464], ["Ga", 1.0, 0.3333, 0.4464], ["N", 0.0, 0.5, 0.4323], ["N", 0.1667, 0.8333, 0.4323], ["N", 0.0, 0.0, 0.4323], ["N", 0.1667, 0.3333, 0.4323], ["N", 0.3333, 0.6667, 0.4323], ["N", 0.3333, 0.1667, 0.4323], ["N", 0.5, 0.5, 0.4323], ["N", 0.6667, 0.8333, 0.4323], ["N", 0.5, 0.0, 0.4323], ["N", 0.6667, 0.3333, 0.4323], ["N", 0.8333, 0.6667, 0.4323], ["N", 0.8333, 0.1667, 0.4323], ["Ga", 0.0, 0.5, 0.3892], ["Ga", 0.1667, 0.8333, 0.3892], ["Ga", 0.0, 0.0, 0.3892], ["Ga", 0.1667, 0.3333, 0.3892], ["Ga", 0.3333, 0.6667, 0.3892], ["Ga", 0.3333, 0.1667, 0.3892], ["Ga", 0.5, 0.5, 0.3892], ["Ga", 0.6667, 0.8333, 0.3892], ["Ga", 0.5, 0.0, 0.3892], ["Ga", 0.6667, 0.3333, 0.3892], ["Ga", 0.8333, 0.6667, 0.3892], ["Ga", 0.8333, 0.1667, 0.3892], ["N", 0.1667, 0.6667, 0.3751], ["N", 0.3333, 1.0, 0.3751], ["N", 0.1667, 0.1667, 0.3751], ["N", 0.3333, 0.5, 0.3751], ["N", 0.5, 0.8333, 0.3751], ["N", 0.5, 0.3333, 0.3751], ["N", 0.6667, 0.6667, 0.3751], ["N", 0.8333, 1.0, 0.3751], ["N", 0.6667, 0.1667, 0.3751], ["N", 0.8333, 0.5, 0.3751], ["N", 0.0, 0.8333, 0.3751], ["N", 1.0, 0.3333, 0.3751], ["H", 0.3333, 1.0, 0.3526], ["H", 0.1667, 0.1667, 0.3526], ["H", 0.3333, 0.5, 0.3526], ["H", 0.5, 0.8333, 0.3526], ["H", 0.6667, 0.6667, 0.3526], ["H", 0.6667, 0.1667, 0.3526], ["H", 0.8333, 0.5, 0.3526], ["H", 0.0, 0.8333, 0.3526], ["H", 1.0, 0.3333, 0.3526], ["Ga", 0.9982, 0.4962, 0.9999], ["Ga", 0.1692, 0.8293, 0.9983], ["Ga", 0.9957, 0.9903, 0.0012], ["Ga", 0.1649, 0.3262, 0.0044], ["Ga", 0.3315, 0.6602, 0.0002], ["Ga", 0.3272, 0.1607, 0.998], ["Ga", 0.4988, 0.4964, 0.0076], ["Ga", 0.6677, 0.8355, 0.9975], ["Ga", 0.503, 0.9989, 0.999], ["Ga", 0.6639, 0.3284, 0.9983], ["Ga", 0.8343, 0.6602, 0.9982], ["Ga", 0.8394, 0.1682, 0.9989], ["N", 0.1667, 0.6629, 0.0143], ["N", 0.3349, 0.9984, 0.0129], ["N", 0.1638, 0.1571, 0.0154], ["N", 0.3335, 0.4972, 0.016], ["N", 0.4995, 0.8298, 0.0131], ["N", 0.4956, 0.3272, 0.014], ["N", 0.6684, 0.6661, 0.0125], ["N", 0.8321, 0.9972, 0.0144], ["N", 0.6683, 0.1653, 0.0133], ["N", 0.8293, 0.4942, 0.0135], ["N", 0.9997, 0.824, 0.0138], ["N", 0.0007, 0.3333, 0.0154], ["Ga", 0.1663, 0.6664, 0.0568], ["Ga", 0.3334, 0.9994, 0.0561], ["Ga", 0.1665, 0.1644, 0.0576], ["Ga", 0.3323, 0.5005, 0.0587], ["Ga", 0.5004, 0.8334, 0.0563], ["Ga", 0.4992, 0.3301, 0.0575], ["Ga", 0.6695, 0.6694, 0.057], ["Ga", 0.8333, 0.0004, 0.0568], ["Ga", 0.6672, 0.1664, 0.0563], ["Ga", 0.8329, 0.4993, 0.0565], ["Ga", 0.0006, 0.8318, 0.0566], ["Ga", 0.9987, 0.3333, 0.0576], ["N", 0.0, 0.5, 0.0713], ["N", 0.1667, 0.8333, 0.0713], ["N", 0.0, 0.0, 0.0713], ["N", 0.1667, 0.3333, 0.0713], ["N", 0.3333, 0.6667, 0.0713], ["N", 0.3333, 0.1667, 0.0713], ["N", 0.5, 0.5, 0.0713], ["N", 0.6667, 0.8333, 0.0713], ["N", 0.5, 0.0, 0.0713], ["N", 0.6667, 0.3333, 0.0713], ["N", 0.8333, 0.6667, 0.0713], ["N", 0.8333, 0.1667, 0.0713], ["Ga", 0.0, 0.5, 0.1144], ["Ga", 0.1667, 0.8333, 0.1144], ["Ga", 0.0, 0.0, 0.1144], ["Ga", 0.1667, 0.3333, 0.1144], ["Ga", 0.3333, 0.6667, 0.1144], ["Ga", 0.3333, 0.1667, 0.1144], ["Ga", 0.5, 0.5, 0.1144], ["Ga", 0.6667, 0.8333, 0.1144], ["Ga", 0.5, 0.0, 0.1144], ["Ga", 0.6667, 0.3333, 0.1144], ["Ga", 0.8333, 0.6667, 0.1144], ["Ga", 0.8333, 0.1667, 0.1144], ["N", 0.1667, 0.6667, 0.1285], ["N", 0.3333, 1.0, 0.1285], ["N", 0.1667, 0.1667, 0.1285], ["N", 0.3333, 0.5, 0.1285], ["N", 0.5, 0.8333, 0.1285], ["N", 0.5, 0.3333, 0.1285], ["N", 0.6667, 0.6667, 0.1285], ["N", 0.8333, 1.0, 0.1285], ["N", 0.6667, 0.1667, 0.1285], ["N", 0.8333, 0.5, 0.1285], ["N", 0.0, 0.8333, 0.1285], ["N", 1.0, 0.3333, 0.1285], ["Ga", 0.1667, 0.6667, 0.1716], ["Ga", 0.3333, 1.0, 0.1716], ["Ga", 0.1667, 0.1667, 0.1716], ["Ga", 0.3333, 0.5, 0.1716], ["Ga", 0.5, 0.8333, 0.1716], ["Ga", 0.5, 0.3333, 0.1716], ["Ga", 0.6667, 0.6667, 0.1716], ["Ga", 0.8333, 1.0, 0.1716], ["Ga", 0.6667, 0.1667, 0.1716], ["Ga", 0.8333, 0.5, 0.1716], ["Ga", 0.0, 0.8333, 0.1716], ["Ga", 1.0, 0.3333, 0.1716], ["N", 0.0, 0.5, 0.1857], ["N", 0.1667, 0.8333, 0.1857], ["N", 0.0, 0.0, 0.1857], ["N", 0.1667, 0.3333, 0.1857], ["N", 0.3333, 0.6667, 0.1857], ["N", 0.3333, 0.1667, 0.1857], ["N", 0.5, 0.5, 0.1857], ["N", 0.6667, 0.8333, 0.1857], ["N", 0.5, 0.0, 0.1857], ["N", 0.6667, 0.3333, 0.1857], ["N", 0.8333, 0.6667, 0.1857], ["N", 0.8333, 0.1667, 0.1857], ["Ga", 0.0, 0.5, 0.2288], ["Ga", 0.1667, 0.8333, 0.2288], ["Ga", 0.0, 0.0, 0.2288], ["Ga", 0.1667, 0.3333, 0.2288], ["Ga", 0.3333, 0.6667, 0.2288], ["Ga", 0.3333, 0.1667, 0.2288], ["Ga", 0.5, 0.5, 0.2288], ["Ga", 0.6667, 0.8333, 0.2288], ["Ga", 0.5, 0.0, 0.2288], ["Ga", 0.6667, 0.3333, 0.2288], ["Ga", 0.8333, 0.6667, 0.2288], ["Ga", 0.8333, 0.1667, 0.2288], ["N", 0.1667, 0.6667, 0.2429], ["N", 0.3333, 1.0, 0.2429], ["N", 0.1667, 0.1667, 0.2429], ["N", 0.3333, 0.5, 0.2429], ["N", 0.5, 0.8333, 0.2429], ["N", 0.5, 0.3333, 0.2429], ["N", 0.6667, 0.6667, 0.2429], ["N", 0.8333, 1.0, 0.2429], ["N", 0.6667, 0.1667, 0.2429], ["N", 0.8333, 0.5, 0.2429], ["N", 0.0, 0.8333, 0.2429], ["N", 1.0, 0.3333, 0.2429], ["H", 0.3333, 1.0, 0.2654], ["H", 0.1667, 0.1667, 0.2654], ["H", 0.3333, 0.5, 0.2654], ["H", 0.5, 0.8333, 0.2654], ["H", 0.6667, 0.6667, 0.2654], ["H", 0.6667, 0.1667, 0.2654], ["H", 0.8333, 0.5, 0.2654], ["H", 0.0, 0.8333, 0.2654], ["H", 1.0, 0.3333, 0.2654], ["Y", 0.4431, 0.1277, 0.7622], ["O", 0.8352, 0.4915, 0.8973], ["O", 0.8416, 0.6388, 0.7146], ["Lu", 0.4892, 0.3235, 0.6846], ["O", 0.24, 0.8913, 0.7691], ["O", 0.3289, 0.336, 0.7088], ["O", 0.053, 0.9401, 0.8218], ["O", 0.1829, 0.813, 0.9582], ["O", 0.6543, 0.3277, 0.6594], ["O", 0.4104, 0.2161, 0.8053], ["Y", 0.1651, 0.9284, 0.8665], ["Lu", 0.1412, 0.1584, 0.6876], ["O", 0.1654, 0.3351, 0.6602], ["O", 0.41, 0.8494, 0.7142], ["Lu", 0.9169, 0.0252, 0.8618], ["O", 0.178, 0.6403, 0.9103], ["Lu", 0.1053, 0.7435, 0.8025], ["Lu", 0.5473, 0.8565, 0.6789], ["O", 0.3176, 0.1549, 0.661], ["O", 0.392, 0.7127, 0.7664], ["O", 0.1639, 0.8418, 0.6552], ["O", 0.6005, 0.6527, 0.79], ["Lu", 0.4792, 0.2698, 0.8544], ["O", 0.1783, 0.3222, 0.9651], ["Y", 0.3227, 0.9573, 0.6881], ["Lu", 0.3722, 0.5375, 0.6886], ["O", 0.6005, 0.0586, 0.7683], ["O", 0.7656, 0.0749, 0.8565], ["O", 0.0351, 0.2491, 0.7751], ["Lu", 0.7168, 0.0372, 0.9318], ["O", 0.7882, 0.8076, 0.8499], ["O", 0.0169, 0.6835, 0.8467], ["Lu", 0.8357, 0.5092, 0.7491], ["O", 0.8871, 0.0158, 0.9079], ["O", 0.0544, 0.2066, 0.834], ["Lu", 0.2136, 0.3381, 0.7481], ["O", 0.6822, 0.8488, 0.9572], ["O", 0.2529, 0.1691, 0.8594], ["Lu", 0.8258, 0.6392, 0.8663], ["O", 0.038, 0.4089, 0.8603], ["Lu", 0.1302, 0.153, 0.9385], ["O", 0.7857, 0.95, 0.7695], ["Y", 0.8074, 0.8121, 0.8005], ["O", 0.6826, 0.6499, 0.9021], ["Y", 0.184, 0.6344, 0.8618], ["Y", 0.0327, 0.3863, 0.8088], ["Lu", 0.2035, 0.3445, 0.8656], ["O", 0.6469, 0.1459, 0.903], ["O", 0.8175, 0.2856, 0.8157], ["Y", 0.8027, 0.2893, 0.8672], ["O", 0.3106, 0.1536, 0.9573], ["O", 0.5089, 0.0103, 0.6584], ["Lu", 0.3564, 0.8085, 0.9344], ["O", 0.5177, 0.8335, 0.901], ["O", 0.6331, 0.4776, 0.8398], ["Lu", 0.5399, 0.4399, 0.795], ["O", 0.2948, 0.862, 0.8466], ["O", 0.4786, 0.1545, 0.7118], ["O", 0.5671, 0.7076, 0.7088], ["O", 0.8485, 0.3385, 0.72], ["O", 0.575, 0.1534, 0.8445], ["Lu", 0.4063, 0.6419, 0.8072], ["Lu", 0.4941, 0.9719, 0.8715], ["Lu", 0.8346, 0.826, 0.9316], ["O", 0.1972, 0.6095, 0.8144], ["Y", 0.5731, 0.7188, 0.8707], ["O", 0.3596, 0.5602, 0.857], ["O", 0.1414, 0.796, 0.714], ["O", 0.0343, 0.5625, 0.7687], ["O", 0.4979, 0.4918, 0.659], ["O", 0.9896, 0.8089, 0.8993], ["Lu", 0.1467, 0.46, 0.9385], ["O", 0.5559, 0.8416, 0.8288], ["Lu", 0.2276, 0.6948, 0.7415], ["O", 0.9937, 0.9702, 0.9614], ["Lu", 0.6731, 0.4716, 0.9249], ["O", 0.9204, 0.7281, 0.7759], ["O", 0.3236, 0.4116, 0.7914], ["Lu", 0.6648, 0.0673, 0.8137], ["O", 0.9991, 0.4993, 0.9595], ["Y", 0.6839, 0.1861, 0.6892], ["O", 0.3253, 0.6332, 0.9601], ["O", 0.3423, 0.9725, 0.9017], ["Lu", 0.9967, 0.68, 0.6797], ["Lu", 0.5766, 0.8577, 0.747], ["O", 0.8523, 0.2058, 0.6598], ["O", 0.7113, 0.8554, 0.6556], ["Lu", 0.0153, 0.6658, 0.9314], ["Y", 0.184, 0.1539, 0.8057], ["O", 0.6269, 0.3234, 0.959], ["O", 0.8419, 0.6924, 0.6558], ["O", 0.0135, 0.5201, 0.6586], ["O", 0.9969, 0.9433, 0.6998], ["Y", 0.8542, 0.153, 0.7465], ["O", 0.5131, 0.9981, 0.9577], ["O", 0.1442, 0.3079, 0.908], ["O", 0.0321, 0.2179, 0.716], ["O", 0.2016, 0.5077, 0.7177], ["Lu", 0.0196, 0.3728, 0.6883], ["Lu", 0.7816, 0.7758, 0.6912], ["O", 0.3662, 0.6802, 0.658], ["O", 0.5058, 0.3137, 0.9006], ["O", 0.2055, 0.1263, 0.7547], ["O", 0.8299, 0.649, 0.9566], ["Y", 0.0636, 0.8969, 0.7441], ["Lu", 0.4732, 0.1491, 0.931], ["O", 0.862, 0.1808, 0.9595], ["O", 0.621, 0.3737, 0.7609], ["O", 0.7004, 0.0124, 0.711]]}, "definitions": "The barrier for holes is the channel's valence edge less the insulator's, and that for electrons is the insulator's conduction edge less the channel's. By our own rule, the glass's valence edge passes over one filled level for every 20 anions, which in oxides usually puts it 0.2 to 0.7 eV under the highest, and with nitrogen can put it further. Its conduction edge passes over up to as many empty levels that are spread over fewer than ten atoms.", "run_times": ["r²SCAN and HSE06 on the channel's crystal (4 atoms): 11 s on 16 vCPUs (Intel Xeon).", "melt, quench and vibrations of the glass with PET-MAD, 6 runs (100 atoms): 1,653 to 2,223 s each on 4 vCPUs (AMD EPYC).", "r²SCAN relaxation of the glass in the DFT code, 6 runs (100 atoms): 306 to 898 s each on 16 vCPUs (AMD EPYC, Intel Xeon).", "levels of the glass in the DFT code, once with HSE06 and twice with dielectric-dependent PBE0, 6 runs (100 atoms): 467 to 978 s each on 16 vCPUs (AMD EPYC, Intel Xeon).", "melt and quench of the insulator on the channel with PET-MAD, 10 runs (277 atoms): 701 to 1,663 s each on 16 vCPUs (AMD EPYC, Intel Xeon).", "r²SCAN relaxation of the stack in the DFT code, 10 runs (367 atoms): 334 to 920 s each on 16 vCPUs (AMD EPYC, Intel Xeon)."]}